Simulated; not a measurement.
{"formula": "Ti3Au2Al3", "space_group": "Pmmm", "property": "relaxed structure and formation energy", "method": {"name": "r²SCAN", "program": "our DFT code", "known_error": "On alloys and other crystals with few anions or none in our tests, it missed measured formation enthalpies by 0.05 eV per atom and volumes by 1.5% on average. Its competing phases and elements may have used any of our builds. Put on one zero, their energies agreed within 0.13 meV per atom in nine of ten, but about one magnetic run in fifty ended in another state."}, "notes": ["A learned potential took the relaxation's first steps, and DFT finished it. No distortion of lower symmetry was looked for, except any that an order of spins or orbitals brings, so the crystal may be unstable against one.", "The values with spin–orbit coupling rest on a further run, with no atom moved and the spins started along c. All the others leave it out. In our tests on six compounds, our DFT code and VASP differed by 0.01 eV per atom on average in the coupling's effect on the formation energy.", "The hull is built from a list of measured and predicted phases of these elements, in the same method. Most of those were relaxed by a learned potential and then loosely by DFT, which in a few left the potential's cell as it was.", "In our tests the cohesive energies of 22 transition metals missed by 0.4 eV per atom on average, and a compound carries its elements' errors in proportion.", "The states at the Fermi level are averaged over about 0.1 eV.", "A label such as Ti1 counts that element's sites, in the structure's order.", "The formation energy is relative to ω-Ti (lower in r²SCAN than its usual form), fcc Au and fcc Al.", "Our list of phases has no other structure of this formula, so none was compared.", "r²SCAN can give a metal moments that are too large, or that the real one lacks, and can choose the wrong order."], "values": {"formation_energy_eV_per_atom": -0.519, "energy_above_hull_meV_per_atom": 12, "cohesive_energy_eV_per_atom": 4.48, "band_gap_eV": 0.0, "states_at_fermi_level_per_eV_per_atom": 0.39, "unenhanced_sommerfeld_coefficient_mJ_per_K2_per_mol_of_atoms": 0.92, "density_g_per_cm3": 7.99, "volume_Å3_per_atom": 16.06, "magnetic_order": "antiferromagnetic", "kind_of_order_is_decided_in_this_method": true, "net_moment_μB_per_formula_unit": 0.0, "formation_energy_with_spin_orbit_eV_per_atom": -0.545, "band_gap_with_spin_orbit_eV": 0.0, "states_at_fermi_level_with_spin_orbit_per_eV_per_atom": 0.39, "dimensions_of_bonding": 3, "is_polar": false, "nearest_neighbours_Å": {"Au–Al": 2.78, "Ti–Al": 2.78, "Ti–Ti": 2.81}, "neighbours": {"Ti1": "4 Ti at 2.81 Å, 4 Au at 2.83 Å and 4 Al at 2.89 Å [cuboctahedron]", "Ti2": "6 Al (2 at 2.78, 2 at 2.80 and 2 at 2.83 Å), 2 Ti at 2.81 Å and 4 Au at 2.89 Å [cuboctahedron]", "Au": "6 Al (2 at 2.78 and 4 at 2.81 Å) and 6 Ti (2 at 2.83 and 4 at 2.89 Å) [cuboctahedron]", "Al1": "4 Ti at 2.78 Å, 4 Au at 2.81 Å and 4 Al at 2.89 Å [cuboctahedron]", "Al2": "4 Au at 2.81 Å and 8 Ti (4 at 2.83 and 4 at 2.89 Å) [cuboctahedron]", "Al3": "4 Au at 2.78 Å, 4 Ti at 2.80 Å and 4 Al at 2.89 Å [cuboctahedron]"}, "shortest_distances_of_other_pairs_Å": {"Au–Au": 3.82}, "lowest_mixture_of_other_formulas": [{"formula": "TiAuAl", "space_group": "P6_3/mmc", "share_of_atoms": 0.625, "formation_energy_eV_per_atom": -0.555, "structure_is_from": "the Materials Project"}, {"formula": "Ti3AuAl2", "space_group": "Cmmm", "share_of_atoms": 0.25, "formation_energy_eV_per_atom": -0.501, "structure_is_from": "OQMD"}, {"formula": "TiAl2", "space_group": "I4_1/amd", "share_of_atoms": 0.125, "formation_energy_eV_per_atom": -0.471, "structure_is_from": "the Materials Project"}], "energy_above_that_mixture_meV_per_atom": 12}, "structure": {"cell": {"a": 4.053, "b": 4.117, "c": 7.7}, "sites": [["Ti", "1a", 0, 0, 0], ["Ti", "2s", 0.5, 0, 0.2531], ["Au", "2r", 0, 0.5, 0.2522], ["Al", "1c", 0, 0, 0.5], ["Al", "1f", 0.5, 0.5, 0], ["Al", "1h", 0.5, 0.5, 0.5]], "relaxed_in": "r²SCAN", "before_relaxation": {"source": "a calculated one from the Alexandria database", "space_group": "Pmmm", "cell": {"a": 4.084, "b": 4.134, "c": 7.707}, "sites": [["Ti", "1a", 0, 0, 0], ["Ti", "2s", 0.5, 0, 0.2532], ["Au", "2r", 0, 0.5, 0.2504], ["Al", "1c", 0, 0, 0.5], ["Al", "1f", 0.5, 0.5, 0], ["Al", "1h", 0.5, 0.5, 0.5]]}}, "run_times": {"relaxation_and_ground_state": ["The learned potential PET-MAD, first guess at the structure, which DFT may not use (8 atoms): 18 s on 4 vCPUs (AMD EPYC).", "Our DFT code, r²SCAN single point, 10 runs (8 atoms): from 10 s (392 k-points, light settings) to 37 s (392 k-points, spin-polarised, light settings) on 4 vCPUs (AMD EPYC), summing to 3.1 min.", "Our DFT code, r²SCAN single point, 16 runs (spin-polarised): from 11 s (16 atoms, 200 k-points, light settings) to 23 s (16 atoms, 192 k-points, light settings) on 16 vCPUs (AMD EPYC), summing to 4.5 min.", "Our DFT code, r²SCAN relaxation, 3 runs (spin-polarised): from 13 s (8 atoms, 294 k-points, 5 steps) to 22 s (16 atoms, 168 k-points, 5 steps) on 16 vCPUs (AMD EPYC), summing to 53 s.", "Our DFT code, r²SCAN single point with band energies (16 atoms, 336 k-points, bands at 160 k-points, spin-polarised): 32 s on 16 vCPUs (AMD EPYC).", "Our DFT code, r²SCAN single point with density of states (16 atoms, 72 k-points, 576-point k-mesh for the density of states, spin-polarised): 24 s on 16 vCPUs (AMD EPYC).", "Our DFT code, r²SCAN+SOC single point with density of states (16 atoms, 72 k-points, 576-point k-mesh for the density of states): 59 s on 16 vCPUs (AMD EPYC).", "Together these used 2.2 vCPU-hours."]}}